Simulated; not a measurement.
{"formula": "NaReH2Cl8", "space_group": "P-1", "property": "altermagnetism and spin splitting", "method": {"name": "r²SCAN+rVV10", "program": "dft", "known_error": "Its classing of a given order agreed with a second analysis for all 137 antiferromagnets in our tests, so it is as sure as the calculated order and structure."}, "notes": ["These values belong to the calculated collinear order, which may well not be the real one, and another order would have others.", "The values leave out spin–orbit coupling.", "The remaining notes are on the crystal's structure and ground state.", "The crystal's structure is within 0.1 Å of space group C2/m.", "Without a U, the gap in r²SCAN+rVV10 of a compound with moments on an open d shell can be several times too narrow.", "The magnetic orders were compared without spin–orbit coupling, which is strong on Re, and can change which is lowest.", "r²SCAN+rVV10 can choose the wrong magnetic order, or give one to a crystal that really has none."], "caution": "The crystal's structure or ground state is in some doubt; see the notes after the results.", "structure": {"cell": {"a": 6.053, "b": 6.068, "c": 7.676, "alpha": 88.72, "beta": 87.92, "gamma": 73.86}, "sites": [["Na", "1a", 0, 0, 0], ["Re", "1b", 0, 0, 0.5], ["H", "2i", 0.2815, 0.2878, 0.1867], ["Cl", "2i", 0.2328, 0.7753, 0.2872], ["Cl", "2i", 0.2368, 0.2373, 0.4946], ["Cl", "2i", 0.2255, 0.769, 0.7125], ["Cl", "2i", 0.2898, 0.2903, 0.0174]], "relaxed_in": "r²SCAN+rVV10", "starting_structure": "a calculated one from the Alexandria database"}, "values": {"is_altermagnet": false, "largest_spin_moment_within_a_sphere_μB": 1.2}, "ground_state": {"method": "r²SCAN+rVV10", "program": "dft", "energy_above_hull_meV_per_atom": 10, "magnetic_order": "antiferromagnetic", "kind_of_order_is_decided_in_this_method": false}, "notes_on_the_results": {"notes": ["In the calculated order, spins are parallel out to 7.28 Å, and opposed in all of the Re–Re pairs at 7.68 Å and in all at 9.60 Å. The real crystal's pattern can be another.", "It isn't an altermagnet, since a translation takes one spin's atoms to the other's, which makes the two spins' bands the same at every k-point. None of the orders that were searched is one.", "The remaining notes are on the crystal's structure and ground state.", "The crystal's relaxation moved far from the starting structure.", "The magnetic order is undecided, since the lowest states are too close to rank with confidence."]}}